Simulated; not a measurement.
{"formula": "Ca4SbPO", "space_group": "I4mm", "property": "Seebeck coefficient against doping and temperature", "of": {"carriers": "holes"}, "method": {"name": "Boltzmann equation at a constant relaxation time, on r²SCAN's bands with spin–orbit coupling", "program": "The DFT code and BoltzTraP2 26.3.1", "known_error": "In our only tests with gaps over 1 eV in r²SCAN, on three oxides and TiCoSb, whose gaps reach 2.2 eV, it fell short of all 14 measured coefficients, typically by a third. Our checks add no k-points between the lines that a note describes, so a value can occasionally be off by several times what they show, above all where many bands cross near an edge, as in a supercell."}, "notes": ["Each mass is that of one parabolic band with as many holes and the same conductivity or Seebeck coefficient.", "The values without an axis are for grains of all orientations side by side.", "While one sign of carrier conducts, the coefficient depends on how the relaxation time changes with energy, and not on its length. The second set of values has scattering in proportion to the density of states, which in doped crystals missed measurements by more, nearly always falling short, and sometimes had the wrong sign.", "Doping only moves the Fermi level in the static crystal's bands, which is crude at 10²¹ per cm³. Phonon drag and polarons are left out, and whether the crystal can be so doped or so heated isn't calculated.", "The remaining notes are on the crystal's structure and ground state.", "The gap in r²SCAN is typically 20 to 30% too narrow, by our tests.", "With spin–orbit coupling a gap in r²SCAN is usually too narrow, so it needn't be nearer the real one than the gap without."], "structure": {"cell": {"a": 4.565, "c": 16.026}, "sites": [["Ca", "2a", 0, 0, 0], ["Ca", "2a", 0, 0, 0.3506], ["Ca", "4b", 0, 0.5, 0.1572], ["Sb", "2a", 0, 0, 0.8033], ["P", "2a", 0, 0, 0.5309], ["O", "2a", 0, 0, 0.1444]], "relaxed_in": "r²SCAN", "starting_structure": "a calculated one from the Open Quantum Materials Database"}, "values": {"net_doping_per_cm3": [1e+18, 1e+19, 1e+20, 1e+21], "seebeck_coefficient_microvolt_per_K": {"300 K": [423, 235, 102, 41], "600 K": [552, 358, 188, 80], "900 K": [634, 438, 253, 114]}, "seebeck_coefficient_with_scattering_by_density_of_states_microvolt_per_K": {"300 K": [354, 166, 35, 5], "600 K": [457, 262, 95, 14], "900 K": [527, 330, 149, 30]}, "seebeck_coefficient_by_axis_microvolt_per_K": {"a": {"300 K": [423, 235, 103, 41], "600 K": [553, 358, 189, 81], "900 K": [635, 439, 254, 114]}, "c": {"300 K": [423, 233, 94, 29], "600 K": [542, 347, 176, 67], "900 K": [620, 424, 239, 106]}}, "conductivity_over_relaxation_time_1e18_per_ohm_m_s": {"300 K": [0.058, 0.56, 4.6, 31], "600 K": [0.046, 0.46, 4.1, 30], "900 K": [0.039, 0.38, 3.6, 28]}, "conductivity_over_relaxation_time_by_axis_1e18_per_ohm_m_s": {"a": {"300 K": [0.08, 0.78, 6.4, 44], "600 K": [0.064, 0.64, 5.8, 42], "900 K": [0.054, 0.54, 5.1, 39]}, "c": {"300 K": [0.013, 0.13, 1.0, 5.7], "600 K": [0.01, 0.1, 0.87, 5.3], "900 K": [0.008, 0.079, 0.73, 4.9]}}, "undoped_seebeck_coefficient_microvolt_per_K": {"600 K": -324, "900 K": -232}, "undoped_seebeck_coefficient_with_scattering_by_density_of_states_microvolt_per_K": {"600 K": -771, "900 K": -578}, "undoped_seebeck_coefficient_by_axis_microvolt_per_K": {"a": {"600 K": -311, "900 K": -222}, "c": {"600 K": -464, "900 K": -336}}, "undoped_conductivity_over_relaxation_time_1e18_per_ohm_m_s": {"600 K": 4.7e-06, "900 K": 0.00081}, "undoped_conductivity_over_relaxation_time_by_axis_1e18_per_ohm_m_s": {"a": {"600 K": 6.4e-06, "900 K": 0.0011}, "c": {"600 K": 1.2e-06, "900 K": 0.0002}}, "undoped_carriers_of_each_sign_per_cm3": {"600 K": 37000000000000.0, "900 K": 7400000000000000.0}, "fermi_level_below_the_valence_band_top_eV": {"300 K": [-0.06, 0.01, 0.11, 0.33], "600 K": [-0.19, -0.07, 0.07, 0.31], "900 K": [-0.36, -0.18, 0.02, 0.28]}, "conductivity_mass_in_electron_masses": {"300 K": [0.49, 0.5, 0.62, 0.9], "600 K": [0.61, 0.62, 0.68, 0.94], "900 K": [0.73, 0.74, 0.78, 1.0]}, "seebeck_mass_in_electron_masses": {"300 K": [0.58, 0.6, 0.79, 1.4], "600 K": [0.79, 0.8, 0.93, 1.4], "900 K": [0.99, 1.0, 1.1, 1.4]}, "highest_power_factor_over_relaxation_time_1e10_W_per_m_K2_s": {"300 K": 5.6, "600 K": 19, "900 K": 36}, "doping_at_that_power_factor_per_cm3": {"300 K": 4e+20, "600 K": 7e+20, "900 K": 8e+20}, "seebeck_coefficient_at_that_power_factor_microvolt_per_K": {"300 K": 62, "600 K": 96, "900 K": 125}, "with_a_coefficient_of_at_least_100_microvolt_per_K": {"highest_power_factor_over_relaxation_time_1e10_W_per_m_K2_s": {"300 K": 4.8, "600 K": 19}, "doping_at_that_power_factor_per_cm3": {"300 K": 1e+20, "600 K": 6e+20}, "seebeck_coefficient_at_that_power_factor_microvolt_per_K": {"300 K": 101, "600 K": 100}}, "gap_of_these_bands_eV": 1.4}, "ground_state": {"method": "r²SCAN", "program": "dft", "energy_above_hull_meV_per_atom": 5, "magnetic_order": "none"}, "notes_on_the_results": {"notes": ["The bands have a gap of 1.40 eV, against a gap of 1.52 eV without spin–orbit coupling.", "Within 0.3 eV of their top, the valence bands have maxima at Γ (one valley) and at Γ (one valley, 0.16 eV lower).", "The sums count the calculated bands' states within 1.2 eV of the band edges, with BoltzTraP2's limit on the Fermi function's argument (fd._FD_XMAX) set to 60. For the second set, our script finds the mean squared velocity at each energy in bins of 0.005 meV, on up to eight randomly shifted k-meshes.", "BoltzTraP2 interpolated the bands from 218 k-points that symmetry leaves distinct, and misses further points near the edges by about 1 meV. The crystal's lattice planes lie up to 8.0 Å apart, so each k-point near a band edge was put on a line of 12 across the zone, at right angles to those planes. As a check, the sums were repeated with lines of half as many, and with a Fourier series that is smoother from one line to the next, each time with other random shifts. That changes the given tables of Seebeck coefficients and conductivities by 1% or less, with a coefficient's size taken as at least 86 μV/K and at most 500.", "The undoped values hang on the gap, and the coefficient above all on the assumption that electrons and holes have the same relaxation time. At 600 and 900 K they hold only for a perfect crystal, since a real one's defects can outnumber so few carriers. At 300 K so few carriers cross the gap that they aren't given.", "The highest power factor is sought among the dopings of 10¹⁷ to 10²¹ per cm³ that give the coefficient the carriers' own sign, and leave the Fermi level within 0.5 eV of the gap. At 300 and 600 K its coefficient is under 100 μV/K in size, so the carriers' own conduction of heat would leave a poor thermoelectric."]}, "run_times": {"this_property": ["r²SCAN+SOC single point with band energies, 3 runs (7 atoms, 75 k-points): from 10 s (bands at 30 k-points) to 14 s (bands at 47 k-points) on 16 vCPUs (AMD EPYC), summing to 38 s.", "r²SCAN+SOC single point with band energies (7 atoms, 75 k-points, bands at 108 k-points): 3.1 min on 4 vCPUs (Intel Xeon).", "BoltzTraP2, band interpolation and Boltzmann transport, 3 runs (7 atoms, 18 bands): from 28 s (149 irreducible k-points) to 33 s (218 irreducible k-points) on 4 vCPUs (AMD EPYC), summing to 90 s.", "BoltzTraP2, band interpolation and search for valleys (7 atoms, 18 bands, 116 irreducible k-points): 3 s on 4 vCPUs (Intel Xeon).", "Together these used 29 vCPU-minutes."]}}